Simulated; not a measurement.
{"formula": "LaY2Ag2", "space_group": "Cmcm", "property": "plasma frequency and Fermi velocity", "method": {"name": "r²SCAN", "program": "The DFT code and BoltzTraP2 26.3.1", "known_error": "In our tests on 28 metals, its plasma frequencies missed the measured ones by 13% in the median and were mostly too high, most of all in the magnets Fe and FeSn, at 1.7 and 2.6 times the measured."}, "notes": ["BoltzTraP2 interpolated the bands from 936 irreducible k-points. The sums over the Fermi surface are at 300 K, without spin–orbit coupling. The plasma frequency is Drude's, unscreened. All electrons are taken to have one mean free path λ, which isn't calculated. Correlations that make electrons heavier are left out."], "structure": {"cell": {"a": 3.673, "b": 27.379, "c": 5.397}, "sites": [["La", "4c", 0, 0.1429, 0.25], ["Y", "4c", 0, 0.7676, 0.25], ["Y", "4c", 0, 0.9531, 0.25], ["Ag", "4c", 0, 0.3584, 0.25], ["Ag", "4c", 0, 0.5416, 0.25]], "relaxed_in": "r²SCAN", "starting_structure": "a calculated one from the Alexandria database"}, "values": {"plasma_frequency_eV": 3.19, "rms_fermi_velocity_1e5_m_per_s": 3.57, "resistivity_times_mean_free_path_1e-16_ohm_m2": 18.6, "lowest_plasma_frequency_eV": 2.06, "highest_plasma_frequency_eV": 3.68, "resistivity_times_mean_free_path_along_best_axis_1e-16_ohm_m2": 13.2, "resistivity_times_mean_free_path_along_worst_axis_1e-16_ohm_m2": 36.5}, "ground_state": {"method": "r²SCAN", "program": "dft", "energy_above_hull_meV_per_atom": 53, "magnetic_order": "none"}, "notes_on_the_results": {"notes": ["The plasma frequency is 3.68 eV along c, 3.55 along a and 2.06 along b, with a root mean square of 3.19. On their own k-mesh, these sums have 0.83 states per eV and atom at the Fermi level.", "The resistivity times λ is 13.2 × 10⁻¹⁶ Ω m² along c, 17.1 along a and 36.5 along b, with a harmonic mean of 18.6."]}, "run_times": {"this_property": ["r²SCAN single point with band energies, 7 runs (10 atoms, 288 k-points): from 15 s (bands at 80 k-points) to 41 s (bands at 936 k-points) on 16 vCPUs (AMD EPYC), summing to 3.2 min.", "BoltzTraP2, band interpolation and Boltzmann transport, 4 runs (10 atoms, 9 bands): from 4 s (80 irreducible k-points) to 9 s (936 irreducible k-points) on 4 vCPUs (AMD EPYC), summing to 22 s.", "Together these used 52 vCPU-minutes."]}}